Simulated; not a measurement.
{"formula": "Ca2ZrO4", "space_group": "Pbam", "property": "spin–orbit splittings at the band edges", "method": {"name": "r²SCAN with spin–orbit coupling", "program": "dft", "known_error": "In our tests on 11 semiconductors with no atom heavier than tellurium, r²SCAN's split-off energies were typically 5% under the measured ones (in Carrier and Wei, arXiv:cond-mat/0403409), while its gaps are usually too narrow, and its spin splittings have had only one test against measurement (Sakano et al., arXiv:1205.3005)."}, "notes": ["The bands, and so the gap, were made self-consistent with spin–orbit coupling, with no atom moved.", "The crystal has an inversion, which with time reversal keeps every level twofold, so no band's spins are split.", "The remaining notes are on the crystal's structure and ground state.", "The gap in r²SCAN is typically 20 to 30% too narrow, by our tests."], "caution": "The crystal's structure or ground state is in some doubt; see the notes after the results.", "structure": {"cell": {"a": 5.716, "b": 9.854, "c": 3.289}, "sites": [["Ca", "4g", 0.0667, 0.3197, 0], ["Zr", "2b", 0, 0, 0.5], ["O", "4g", 0.2293, 0.0439, 0], ["O", "4h", 0.1389, 0.8055, 0.5]], "relaxed_in": "r²SCAN", "starting_structure": "a calculated one from the Open Quantum Materials Database"}, "values": {"r²SCAN_gap_without_the_coupling_eV": 4.37, "r²SCAN_gap_with_the_coupling_eV": 4.37, "valence_top_at": "Γ", "conduction_bottom_at": "Γ", "valence_spin_splitting_meV": 0, "valence_spin_splitting_coefficient_α_eV_Å": 0, "conduction_spin_splitting_meV": 0, "conduction_spin_splitting_coefficient_α_eV_Å": 0}, "ground_state": {"method": "r²SCAN", "program": "dft", "energy_above_hull_meV_per_atom": 0, "magnetic_order": "none"}, "notes_on_the_results": {"notes": ["Without the coupling, neither edge is a threefold level that lies clear of the other bands, so no split-off energy is given.", "The remaining notes are on the crystal's structure and ground state.", "Learned potentials relaxed some other structures of this formula and put them higher, and DFT didn't calculate them, so one may still be lower."]}, "run_times": {"this_property": ["r²SCAN+SOC single point with band energies (14 atoms, 60 k-points, with a search for the band edges): 69 s on 16 vCPUs (AMD EPYC)."]}}